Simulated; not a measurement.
{"formula": "RbSrIrCl6", "space_group": "P312", "property": "effective masses", "method": {"name": "r²SCAN+rVV10 without spin–orbit coupling or phonons, as the bare bands' conductivity masses, averaged over each edge's carriers at 300 K", "program": "The DFT code and BoltzTraP2 26.3.1"}, "notes": ["A carrier's mass is the harmonic mean over directions.", "The distance to the next band is the least at one k-point, among the states within 0.1 eV of the edge.", "Spin–orbit coupling on its heavy atoms can change the masses markedly.", "Coordinates of k are in the reciprocal axes of the conventional cell.", "The remaining notes are on the crystal's structure and ground state.", "In our tests on compounds of Rh, Ir, Pd, Pt or Au with oxygen or a halogen, the gap in r²SCAN+rVV10 was typically 30 to 50% narrower than HSE06's, which may itself be too wide.", "With spin–orbit coupling a gap in r²SCAN+rVV10 is usually too narrow, so it needn't be nearer the real one than the gap without."], "caution": "Some of these results are doubtful; see the notes after them.", "values": {"electron_mass_mₑ": 4.4, "electron_masses_by_direction_mₑ": {"in the ab plane": 5.7, "along c": 3.0}, "electron_density_of_states_mass_mₑ": 8.0, "effective_density_of_conduction_states_at_300_K_per_cm3": 5.7e+20, "conduction_bottom_at": "near k = (0.67, −0.33, 0.25)", "distance_to_the_next_conduction_band_eV": 0.04, "hole_mass_mₑ": 7.1, "hole_masses_by_direction_mₑ": {"in the ab plane": 12, "along c": 4.0}, "hole_density_of_states_mass_mₑ": 12, "effective_density_of_valence_states_at_300_K_per_cm3": 1e+21, "valence_top_at": "L", "distance_to_the_next_valence_band_eV": 0.01}, "structure": {"cell": {"a": 6.862, "c": 6.883}, "sites": [["Rb", "1a", 0, 0, 0], ["Sr", "1d", "1/3", "2/3", 0.5], ["Ir", "1f", "2/3", "1/3", 0.5], ["Cl", "6l", 0.3905, 0.0562, 0.7049]], "relaxed_in": "r²SCAN+rVV10", "starting_structure": "a calculated one from the Alexandria database"}, "ground_state": {"method": "r²SCAN+rVV10", "program": "dft", "energy_above_hull_meV_per_atom": 84, "magnetic_order": "none"}, "notes_on_the_results": {"on_the_method": {"known_error": "We have no test on bands as narrow as its electrons' and holes', whose masses depend strongly on the functional, and whose real carriers often hop as small polarons."}}, "run_times": {"this_property": ["r²SCAN+rVV10 single point with band energies, 3 runs (9 atoms, 4×4×4 k-mesh): from 11 s (bands at 1 k-point) to 32 s (bands at 42 k-points) on 4 vCPUs (Intel Xeon), summing to 62 s.", "r²SCAN+rVV10 single point with band energies, 3 runs (9 atoms, 4×4×4 k-mesh): from 12 s (bands at 167 k-points) to 20 s (bands at 320 k-points) on 16 vCPUs (Intel Xeon), summing to 51 s.", "BoltzTraP2, band interpolation and Boltzmann transport (9 atoms, 5 bands, 211 irreducible k-points): 5 s on 4 vCPUs (AMD EPYC).", "Together these used 18 vCPU-minutes."]}}